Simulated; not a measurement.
{"fragment": "Al(iPr-amd)(CH3)", "formula": "AlC9H20N2", "abbreviations": {"iPr-amd": "N,N'-diisopropylacetamidinate, C8H17N2"}, "face": "Cu(111)", "about": "Part of a network of reactions for the thermal atomic layer deposition of Cu on itself. The slab was cut from the crystal at rev-vdW-DF2's lattice (a = 3.608 Å), and is 6.2 Å thick, with its lowest 50% of atoms held. In rev-vdW-DF2's tests of this slab with Cl, CO and an adatom, a finer k-mesh than the energies' moved an energy of adsorption by up to 0.02 eV (1.4%), a wider cell (where the site was the same) by 0.03 eV (2.2%), and more held layers by 0.04 eV (3.0%), where the percentages are of those energies' mean size.", "method": "Plane-wave PAW DFT. rev-vdW-DF2 made the structures and vibrations, from starts that learned potentials proposed, and r²SCAN+rVV10, optB88-vdW and RPBE are single points on those structures. optB88-vdW is close kin to rev-vdW-DF2, so their agreement shows little, and RPBE has no dispersion, so it binds large fragments too weakly. A star marks what is adsorbed. Each fragment is alone in its cell on a clean face, where a film that grows is crowded and rough. Energies are electronic, with no zero-point energy unless they say so. The slab is Cu100, with its lowest 50 atoms held, in a cell of 1.41 nm² by 25 Å, with a dipole correction. Its k-mesh is 2×2 shifted for structures and 3×3 shifted for energies, which are extrapolated from a Gaussian smearing of 0.2 eV. Each energy had a search for lower electronic states. rev-vdW-DF2's also tested for a magnet, and the other methods have spin only where it found one. Free molecules and solids were relaxed in rev-vdW-DF2 too, in cells and meshes of their own, and each method has one cutoff for them and the slab. Atoms count as bonded within 1.22 times the sum of their covalent radii plus 0.1 Å, and hollows of different stacking aren't told apart. Wavenumbers are with the slab held still, so by the reduced mass the stretch of a bond to one of its atoms is too low, by up to about half where that atom is much the lighter.", "search": "The learned potential PET-MAD relaxed 112 starts, which were made by docking it at random sites. It then tried 96 changes to the lowest. Another learned potential relaxed 144 more starts. DFT relaxed 4 of the proposed structures.", "known_errors": ["Against 9 binding energies of H, O and small molecules on Ru, Rh and Ir, derived from measurements, the mean absolute error was 0.33 eV (29% of the mean size) in rev-vdW-DF2, 0.49 (43%) in r²SCAN+rVV10, 0.33 (29%) in optB88-vdW and 0.29 (25%) in RPBE. In rev-vdW-DF2, all of them were too strong. RPBE's error is mostly that of NH₃ and two alkanes, which it binds too weakly or not at all. In rev-vdW-DF2, 7 differences between them of over 0.2 eV (0.61 on average) were 25% off, and 100% had the right sign. So rev-vdW-DF2 missed our pass mark (0.2 eV and 25%, with differences under 50% off and 85% right in sign). Trends between faces are barely tested. No measured case had a halogen, a precursor or a large ligand, or was on Mo or a compound.", "In all 26 whole reactions that were checked against tabulated enthalpies (of metal halides, carbonyls and RuO₄), all four methods put the way from the gaseous precursor to the film too far uphill, by a mean 1.6 to 1.9 eV a molecule (47% to 57% of the mean size). Their spread doesn't show this error, and how it's shared among the steps is unknown.", "A random 75 early fragments were searched again, about three times as hard and from another seed. In rev-vdW-DF2 that found a state over 0.1 eV lower (3% of a mean formation energy) in 6 of them, by at most 0.8 eV. The larger ones among them had had about 50 to 65 starts on PET-MAD, where later ones have 112."], "formation_energy_eV": {"reaction": "Al(solid) + 9 CH4(g) + 2 NH3(g) → Al(iPr-amd)(CH3)* + 11 H2(g)", "rev-vdW-DF2": 4.84, "r²SCAN+rVV10": 5.48, "optB88-vdW": 4.39, "RPBE": 8.23, "range": "3.84 eV, 67% of their mean size (1.09 eV without RPBE)", "signs": "agree"}, "in_rev-vdW-DF2": {"bonded": "Al to 3 Cu", "bonds_to_the_slab_Å": {"Al1–Cu(s)": [2.6, 2.71, 2.72]}, "own_bonds_Å": {"Al1–C2": 1.99, "Al1–C10": 2.37, "C6–C10": 1.5, "Al1–N11": 1.95, "C10–N11": 1.34, "N11–C12": 1.46, "C12–C14": 1.53, "C12–C18": 1.53, "Al1–N22": 1.95, "C10–N22": 1.34, "N22–C23": 1.46, "C23–C25": 1.53, "C23–C29": 1.53}, "bader_charge_e": 0.48, "bader_charges_e": {"Al1": 2.05, "C2": -0.68, "C6": 0.02, "C10": 0.97, "N11": -1.34, "C12": 0.39, "C14": 0.02, "C18": 0.01, "N22": -1.35, "C23": 0.38, "C25": 0.01, "C29": 0.03}, "work_function_eV": {"clean": 5.04, "with_it": 4.05}, "d_band_centre_of_the_bonded_atoms_when_clean_eV": -2.45, "largest_move_of_a_slab_atom_Å": 0.05, "wavenumbers_cm-1": "21 30 37 52 62 69 76 93 100 117 125 134 157 168 185 209 221 222 248 254 259 271 311 369 375 391 433 441 475 546 565 597 639 643 674 793 821 863 895 896 920 923 928 1002 1010 1064 1107 1113 1121 1143 1148 1156 1231 1293 1294 1308 1327 1337 1343 1351 1359 1363 1382 1398 1400 1410 1420 1421 1430 1433 1434 1443 1445 1449 1470 1478 2784 2859 2881 2902 2908 2919 2932 2961 2972 2985 2985 2987 2998 3003 3011 3013 3013 3020 3029 3057", "poses_and_their_eV_above_it_on_the_structures_mesh": [["Al to 3 Cu", 0.0], ["Al to 3 Cu", 0.06]], "structure_Å": "Al1 0.00 0.00 2.27; C2 -1.44 -1.01 3.19; H3 -2.45 -0.68 2.91; H4 -1.38 -2.09 3.00; H5 -1.30 -0.84 4.28; C6 2.17 1.97 4.79; H7 2.77 1.28 5.38; H8 2.84 2.69 4.30; H9 1.51 2.53 5.47; C10 1.37 1.24 3.75; N11 1.61 -0.02 3.36; C12 2.61 -0.90 3.96; H13 2.60 -0.75 5.06; C14 2.22 -2.35 3.69; H15 2.95 -3.04 4.14; H16 2.19 -2.55 2.60; H17 1.22 -2.58 4.10; C18 4.02 -0.61 3.45; H19 4.76 -1.24 3.95; H20 4.08 -0.82 2.36; H21 4.30 0.45 3.59; N22 0.32 1.74 3.07; C23 -0.37 3.01 3.26; H24 -0.95 3.14 2.33; C25 0.53 4.25 3.38; H26 0.98 4.36 4.37; H27 1.34 4.21 2.63; H28 -0.06 5.15 3.17; C29 -1.39 2.93 4.40; H30 -0.89 2.80 5.38; H31 -2.07 2.09 4.25; H32 -1.98 3.86 4.45; Cu(s) -1.11 -0.68 0.01; Cu(s) 1.41 -0.68 0.04; Cu(s) 0.15 1.51 0.02"}, "run_times": ["a search for a fragment's poses with the learned potential PET-MAD (132 atoms): 1,088 s on 16 vCPUs (AMD EPYC).", "relaxations with a learned potential, and not DFT (132 atoms): 37 s on one shared H100.", "rev-vdW-DF2 relaxation of a slab, 5 runs (100 to 132 atoms): 52 to 1,246 s each on 16 vCPUs (AMD EPYC, Intel Xeon).", "rev-vdW-DF2 single point on a slab, with a search for lower electronic states, 3 runs (100 to 132 atoms): 39 to 812 s each on 16 vCPUs (AMD EPYC, Intel Xeon).", "r²SCAN+rVV10 single point on a slab, with a search for lower electronic states, 2 runs (100 to 132 atoms): 264 to 278 s each on 16 vCPUs (AMD EPYC).", "optB88-vdW single point on a slab, with a search for lower electronic states, 2 runs (100 to 132 atoms): 194 to 313 s each on 16 vCPUs (Intel Xeon).", "RPBE single point on a slab, with a search for lower electronic states, 2 runs (100 to 132 atoms): 118 to 122 s each on 16 vCPUs (Intel Xeon).", "rev-vdW-DF2 force constants of an adsorbate by finite differences in the DFT code, 6 runs (132 atoms): 1,272 to 2,312 s each on 16 vCPUs (AMD EPYC, Intel Xeon)."]}